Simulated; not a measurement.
{"formula": "CoSb3", "space_group": "Im-3", "property": "sound speeds, the Debye temperature, and rough estimates of the thermal conductivity", "method": {"name": "Christoffel's equation for sound, starting from the crystal as relaxed in OFR2", "program": "VASP 6.6.1", "run_in": "OFR2", "by_quantity": ["Debye temperature, longitudinal speed of sound, transverse speed of sound: OFR2, from the elastic constants"], "in_general": "The elastic constants, from strained cells in the ground state's own method, give the speeds and the Debye temperature. Cahill's model gives the conductivity of a glass, and Slack's formula a rough one for the crystal, with no scattering calculated and the anharmonicity guessed from Poisson's ratio. In our test on 51 measured crystals, with r²SCAN's elastic constants, Slack's was typically off by a factor of 2.6, either way. The ground state's own program gives the stresses. Our own scripts fit the elastic constants to them, and apply the published formulas."}, "structure": {"cell": {"a": 8.997}, "sites": [["Co", "8c", 0.25, 0.25, 0.25], ["Sb", "24g", 0, 0.1587, 0.3339]], "relaxed_in": "OFR2", "starting_structure": "a measured one from the Crystallography Open Database"}, "values": {"longitudinal_sound_speed_of_a_polycrystal_in_km/s": 4.87, "shear_sound_speed_of_a_polycrystal_in_km/s": 2.91, "Debye_mean_of_the_sound_speeds_in_km/s": 3.21, "highest_sound_speed_in_any_direction_in_km/s": 5.16, "lowest_sound_speed_in_any_direction_in_km/s": 2.69, "acoustic_impedance_of_a_polycrystal_in_MRayl": 37.7, "Debye_temperature_from_the_elastic_constants_in_K": 337, "least_lattice_thermal_conductivity_at_300_K_by_Cahill's_model_in_W/(m_K)": 0.69, "lattice_thermal_conductivity_at_300_K_by_Slack's_formula_in_W/(m_K)": 10.4}, "notes_on_the_results": {"notes": ["Sound, from the elastic constants by VASP's OFR2: in a polycrystal 4.87 km/s lengthwise and 2.91 in shear, from a bulk modulus of 96.2 GPa, a shear modulus of 65.5 GPa and a density of 7.74 g/cm³. Its acoustic impedance is 37.7 MRayl.", "The three waves' speeds in km/s are 5.16, 2.69 and 2.69 along a. Over all directions they range from 2.69 to 5.16.", "Debye temperature: 337 K, from a mean speed of 3.21 km/s, which is over the single crystal's directions and weights the slowest waves most.", "Cahill's model gives 0.69 W/(m K) at 300 K for the conductivity that its lattice would have as a glass, which is roughly the least that it could have.", "Slack's formula gives 10 W/(m K) at 300 K, for 16 atoms in the primitive cell and a Grüneisen parameter of 1.38, which is only guessed from Poisson's ratio, 0.22. No scattering of phonons was calculated."]}, "run_times": {"this_calculation": ["The learned potential PET-OMat, finite-difference Hessian to precondition DFT's relaxation, 2 runs (16 atoms): 10 to 11 s each on 4 vCPUs (AMD EPYC).", "VASP, OFR2 relaxation in a fixed cell for the elastic constants, 2 runs (16 atoms, 8×8×8 k-mesh): 66 min (5 steps) and 1.9 h (3 steps) on 32 vCPUs (AMD EPYC).", "Together these used 95 vCPU-hours."]}}